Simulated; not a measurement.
{"title": "Ligand swap with a co-reactant, on α-cristobalite SiO₂(101) with 4.9 single silanols per nm²: first GaCl₃ monomer binds at O–H and loses Cl as HCl; and in this step Te(SiMe₃)₂ binds to the grafted group, whose Cl leaves with one SiMe₃", "sort": "ligand swap with a co-reactant", "process": "Steps of this sort occur in a co-reactant's half-cycle of atomic layer deposition. These molecules and this surface are one of many combinations that were calculated for comparison, and need not be a working process.", "equation": "O–GaCl₂* + Te(SiMe₃)₂ → O–GaCl(Te(SiMe₃))* + SiMe₃Cl", "notation": "A star marks what is bound to the surface. The atoms before a grafted atom count the surface's hydrogens that its ligands have taken, and it may be bonded to more. SiMe₃ is trimethylsilyl.", "surface": "α-cristobalite SiO₂(101) with 4.9 single silanols per nm², carrying the product of O–H* + GaCl₃ → O–GaCl₂* + HCl. Its Ga atom is bonded to one O and one OH of the face's own", "molecules": ["GaCl₃, gallium trichloride", "Te(SiMe₃)₂, bis(trimethylsilyl)tellurium"], "series": [{"series": "on α-cristobalite SiO₂(101) with 4.9 single silanols per nm²: first MCl₃ binds at O–H and loses Cl as HCl; and in this step Te(SiMe₃)₂ binds to the grafted group, whose Cl leaves with one SiMe₃", "what_changes": "the central atom M", "here": "Ga"}, {"series": "on α-cristobalite SiO₂(101) with 4.9 single silanols per nm²: first GaCl₃ monomer binds at O–H and loses Cl as HCl; and in this step a molecule binds to the grafted group, whose Cl leaves with one SiMe₃", "what_changes": "the molecule", "here": "Te(SiMe₃)₂"}], "method": {"slab": "The slab was cut from the bulk crystal, with two sheets of tetrahedra. Its lowest layers are held at the bulk's places, and their cut bonds are capped with H. Its top was annealed with the learned potential PET-MAD-S 1.6, and r²SCAN+rVV10 then chose among several forms. The cell has r²SCAN+rVV10's own lattice constants. For this record DFT relaxed all but the 40 held atoms of the slab's 114 (GaSi₃₂H₁₅O₆₄Cl₂), in a periodic cell of 12.86 by 12.86 Å at 99° (1.63 nm²) that is 27.5 Å high. Any DFT that went into making the slab beforehand, as for its lattice constants, was done in our DFT code, another plane-wave PAW code.", "dft": "Plane-wave PAW DFT in VASP 6.6.1, with a cutoff of 500 eV, the Γ point alone, Gaussian smearing of 0.01 eV and a dipole correction. Each gas is one molecule in a box, at the same cutoff. The PAW datasets are VASP's C_GW_new, Cl_h, Ga_d, H_GW, O_GW_new, Si and Te, whose projectors are applied in real space on slabs. Structures were converged on r²SCAN+rVV10's own forces, to 0.03 eV/Å unless a doubt says otherwise, by our optimiser, in which a learned potential only chooses the next point. Each energy is then a single point from a fresh start, with its total moment held at a whole number. Where a closed shell on a slab had orbitals that polarise easily, or a narrow gap, a start with opposed moments was tried too, and a triplet if that won, if the gap was narrow or, in r²SCAN+rVV10, if one atom had filled and empty levels close together. A molecule with a small gap was tried at other total moments. Other methods began from r²SCAN+rVV10's moments, and on a slab kept an open shell's total. The lowest state is given, and that search can miss a lower one. The values in HSE06-D3(BJ), rev-vdW-DF2 and RPBE are such single points on r²SCAN+rVV10's structures, and not those methods' own minima or saddles. RPBE has no dispersion term, so can put a state that dispersion binds, as it does a large adsorbed molecule, far too high. Short launches in RPBE start each run, seed its spins, and print the charges of r²SCAN+rVV10's orbitals, which they then hold still. Their energies and forces, of which VASP can warn, aren't used.", "search": "Paths were searched with the potential PET-MAD (PET-MAD-S 1.6, learned from r²SCAN without spin), with D3(BJ) added. From 2 choices of reacting atoms it relaxed 224 poses with the bonds half made, tried to climb from 32 of them to saddles, and drove the bonds from 20 other starts, and found 31 paths, repeats included. A second learned potential made 192 further searches for saddles and relaxed 200 poses of the adsorbed gas. 7 of the lowest paths were then tried in DFT. The record gives one that runs downhill from the gas if there is one, and otherwise the lowest, preferring those without side reactions. Each saddle has a negative curvature in DFT, and was followed down on both sides. A lower path, or another reaction altogether, may exist. Any barrier between the gas and the path's start wasn't searched for in DFT.", "clusters": "A value “on a cluster” is the slab's in HSE06-D3(BJ), plus the named method's less HSE06-D3(BJ)'s on C6H23Cl2GaO2Si3Te, which is cut from each structure around the reacting atoms, with H on its 4 cut bonds. A gas is its own cluster. Those runs are PySCF's, all-electron and scalar-relativistic (X2C), with density fitting and no counterpoise correction. The functionals are in x2c-TZVPPall with added diffuse functions, and the VV10 and rVV10 terms are evaluated on densities that were converged without them. Whatever the cluster leaves out, such as most of a molecule's binding by dispersion, stays the hybrid's. As a test of the cut, the change from r²SCAN+rVV10 to HSE06-D3(BJ) in the barrier differs by 0.02 eV between cluster and slab, or 2% of that value. In six other cases, ωB97M-V's values on a cluster lay a mean 0.07 eV (6%) from its values on the whole slab in our DFT code, mostly binding more, and 0.19 eV (25%) for one adsorption.", "zero_point_terms": "They are harmonic, from the vibrations of 11 atoms at and around the reacting bonds, with all the others held. Each is for r²SCAN+rVV10's own states, and needn't suit a method whose value is between others. None is given for a value whose free molecule isn't wholly among those atoms. DFT's are from central differences of 0.03 Å, which soften the turning of an X–H, so that a free H₂'s or HF's reads up to about 200i cm⁻¹. "}, "known_errors": ["This sort of step hasn't been checked against measurements. Where 17 of our saddles' energies from the gas were set against experiments, mostly for small molecules on silicon and metals, r²SCAN+rVV10 was off by 0.38 eV on average (70% of their mean size), and too low in 16. On the same structures the error was 0.30 eV (55%) in rev-vdW-DF2, 0.28 eV (51%) in RPBE. These checks, and any counts of repeated searches, are from calculations in our DFT code, another code. On our DFT code's structures for 81 cases, VASP's barriers and energies differed from that code's by a mean 0.016 eV in r²SCAN+rVV10 (1.4% of their mean size), by 0.009 eV or less in HSE06-D3(BJ) and RPBE (under 1%), and by 0.031 eV in rev-vdW-DF2 (3%). In the 38 quickest of 64 cases that were repeated whole, r²SCAN+rVV10's values differed by a median 0.013 eV (1%). But three of those searches ended with another path or site, and had values up to fourfold, or 1.5 eV, apart.", "In 97 random steps of this kind, searched with one potential, a second search with twice the tries found a path more than 0.1 eV lower, or one with no barrier, in 16, where barriers averaged 0.9 eV. Three slower ones hadn't ended, and neither search can find a mechanism that wasn't among its routes.", "In our DFT code, a finer k-mesh moved barriers and reaction energies by under 0.01 eV on average (under 1%), and by 0.17 eV at most.", "Energies are electronic ones, extrapolated to no smearing, with no zero-point, thermal or entropy terms and no spin–orbit coupling. They hold for this slab and coverage, and the slab's size wasn't varied for this case."], "reacting_bonds": {"site_and_mechanism": "through a ring of four atoms", "bonds_to_form": ["Ga112–Te115", "Si117–Cl113"], "bonds_to_break": ["Te115–Si117"], "bonds_free_to_break_or_stay": ["Ga112–Cl113"]}, "outcome": "One saddle was found on the path.", "values": [{"quantity": "barrier", "definition": "The energy of the saddle less that of the adsorbed complex. The path itself starts 0.20 eV above the latter, and no barrier between those two was calculated.", "eV": {"r²SCAN+rVV10": 1.11, "HSE06-D3(BJ)": 1.15, "rev-vdW-DF2": 1.0, "RPBE": 1.18, "ωB97M-V on a cluster": 1.09}, "agreement": "The slab's 3 methods with dispersion span 0.15 eV, or 14% of r²SCAN+rVV10's value.", "zero_point_term_to_add_eV": {"r²SCAN+rVV10": -0.02}}, {"quantity": "saddle's energy from the gas", "definition": "The energy of the saddle less that of the reactants apart. It's negative where the saddle lies below the gas's level.", "eV": {"r²SCAN+rVV10": -0.11, "HSE06-D3(BJ)": -0.24, "rev-vdW-DF2": -0.19, "RPBE": 1.19, "ωB97M-V on a cluster": -0.14}, "agreement": "The slab's 3 methods with dispersion agree on the sign, and span 0.13 eV, or 118% of r²SCAN+rVV10's value. RPBE, without dispersion, has the opposite sign to r²SCAN+rVV10."}, {"quantity": "reverse barrier", "definition": "The energy of the saddle less that of the path's end.", "eV": {"r²SCAN+rVV10": 0.87, "HSE06-D3(BJ)": 0.89, "rev-vdW-DF2": 0.81, "RPBE": 0.94, "ωB97M-V on a cluster": 0.94}, "agreement": "The slab's 3 methods with dispersion span 0.08 eV, or 9% of r²SCAN+rVV10's value.", "zero_point_term_to_add_eV": {"r²SCAN+rVV10": -0.01}}, {"quantity": "adsorption energy", "definition": "The energy of the adsorbed complex less that of the reactants apart. It's negative where the gas binds. The value includes a change of the surface's own, in which O105–Ga112 parted. Only places near the reacting sites were searched.", "eV": {"r²SCAN+rVV10": -1.22, "HSE06-D3(BJ)": -1.39, "rev-vdW-DF2": -1.19, "RPBE": 0.01, "ωB97M-V on a cluster": -1.23}, "agreement": "The slab's 3 methods with dispersion agree on the sign, and span 0.20 eV, or 16% of r²SCAN+rVV10's value."}, {"quantity": "reaction energy", "definition": "The energy of the products apart less that of the reactants apart. It's negative where the step releases energy. The surface after was relaxed from this path's end, and may not be in its lowest form.", "eV": {"r²SCAN+rVV10": -0.24, "HSE06-D3(BJ)": -0.32, "rev-vdW-DF2": -0.33, "RPBE": -0.06, "ωB97M-V on a cluster": -0.31}, "agreement": "The slab's 3 methods with dispersion agree on the sign, and span 0.09 eV, or 38% of r²SCAN+rVV10's value. RPBE, without dispersion, has the same sign as r²SCAN+rVV10."}, {"quantity": "reaction energy to the lowest product found", "definition": "The same equation's energy, to the lowest product of a separate search over sites and conformers, which a learned potential proposed and DFT relaxed. No path to that product was calculated. This case's series take this value. Its route or site, before it relaxed: through a ring of four atoms. In it Ga112 is bonded to O98, O105, Cl114 and Te115; Te115 is bonded to Ga112 and Si130.", "eV": {"r²SCAN+rVV10": -0.78, "HSE06-D3(BJ)": -0.82, "rev-vdW-DF2": -0.78, "RPBE": -0.34}, "agreement": "The slab's 3 methods with dispersion agree on the sign, and span 0.04 eV, or 5% of r²SCAN+rVV10's value. RPBE, without dispersion, has the same sign as r²SCAN+rVV10."}, {"quantity": "reaction energy before anything leaves", "definition": "The energy of the path's end less that of the reactants apart.", "eV": {"r²SCAN+rVV10": -0.98, "HSE06-D3(BJ)": -1.13, "rev-vdW-DF2": -1.0, "RPBE": 0.25, "ωB97M-V on a cluster": -1.08}, "agreement": "The slab's 3 methods with dispersion agree on the sign, and span 0.15 eV, or 15% of r²SCAN+rVV10's value. RPBE, without dispersion, has the opposite sign to r²SCAN+rVV10."}, {"quantity": "desorption energy of what leaves", "definition": "The energy of the products apart less that of the path's end. It includes the surface's relaxation afterwards, and no barrier to it was searched for.", "eV": {"r²SCAN+rVV10": 0.73, "HSE06-D3(BJ)": 0.81, "rev-vdW-DF2": 0.68, "RPBE": -0.31, "ωB97M-V on a cluster": 0.76}, "agreement": "The slab's 3 methods with dispersion agree on the sign, and span 0.13 eV, or 18% of r²SCAN+rVV10's value. RPBE, without dispersion, has the opposite sign to r²SCAN+rVV10."}], "rate_constants": {"about": "log₁₀ of rates in s⁻¹ over one saddle at one site, by harmonic transition-state theory. Each takes its method's energies, and r²SCAN+rVV10's quantum vibrations of the atoms that the zero-point terms cover, with those under 50 cm⁻¹ raised to that. The spread is that of the methods with dispersion. It isn't the whole error, since tunnelling, other paths, anharmonic motion and the other atoms' entropy are left out. None is given where a barrier is too low for the theory, or from a molecule that the method binds by under 3kT. They haven't been checked against measurements, and aren't rates of growth or etching.", "tables": [{"of": "From the adsorbed complex over the saddle. The molecule can desorb instead, so this doesn't rank gases by how readily they react.", "rates": [{"celsius": 100, "log10_per_second": {"r²SCAN+rVV10": -2.5, "HSE06-D3(BJ)": -3.0, "rev-vdW-DF2": -1.0, "RPBE": null, "ωB97M-V on a cluster": -2.3}, "spread_in_decades": 2.0}, {"celsius": 200, "log10_per_second": {"r²SCAN+rVV10": 0.7, "HSE06-D3(BJ)": 0.2, "rev-vdW-DF2": 1.8, "RPBE": null, "ωB97M-V on a cluster": 0.8}, "spread_in_decades": 1.6}, {"celsius": 300, "log10_per_second": {"r²SCAN+rVV10": 2.7, "HSE06-D3(BJ)": 2.4, "rev-vdW-DF2": 3.7, "RPBE": null, "ωB97M-V on a cluster": 2.9}, "spread_in_decades": 1.3}, {"celsius": 400, "log10_per_second": {"r²SCAN+rVV10": 4.2, "HSE06-D3(BJ)": 3.9, "rev-vdW-DF2": 5.0, "RPBE": null, "ωB97M-V on a cluster": 4.3}, "spread_in_decades": 1.1}]}, {"of": "Backwards from the path's end over the saddle. The molecule can desorb instead, so this doesn't rank gases by how readily they react.", "rates": [{"celsius": 100, "log10_per_second": {"r²SCAN+rVV10": 0.5, "HSE06-D3(BJ)": 0.2, "rev-vdW-DF2": 1.2, "RPBE": null, "ωB97M-V on a cluster": -0.4}, "spread_in_decades": 1.6}, {"celsius": 200, "log10_per_second": {"r²SCAN+rVV10": 3.0, "HSE06-D3(BJ)": 2.8, "rev-vdW-DF2": 3.5, "RPBE": null, "ωB97M-V on a cluster": 2.2}, "spread_in_decades": 1.3}, {"celsius": 300, "log10_per_second": {"r²SCAN+rVV10": 4.6, "HSE06-D3(BJ)": 4.4, "rev-vdW-DF2": 5.0, "RPBE": null, "ωB97M-V on a cluster": 4.0}, "spread_in_decades": 1.0}, {"celsius": 400, "log10_per_second": {"r²SCAN+rVV10": 5.7, "HSE06-D3(BJ)": 5.5, "rev-vdW-DF2": 6.1, "RPBE": null, "ωB97M-V on a cluster": 5.2}, "spread_in_decades": 0.9}]}]}, "notes": ["HSE06-D3(BJ)'s exact exchange is on VASP's coarser grid (PRECFOCK = Fast). "], "states": {"about": "All of these are r²SCAN+rVV10's, unless a key names another method. An atom's number is its place in the cell, and a bonded neighbour is any atom within about 1.3 times the sum of the covalent radii, which at a saddle can be a mere contact. Energies count from the surface before the step, with any arriving gas far away. An imaginary wavenumber is from DFT's curvature along a direction that the optimiser's model gave, so its size is roughly a lower limit. A slab's gap and edges are those of the whole thin slab at its k-points, surface states and underside included, so they aren't the material's own. Where a molecule has no bound empty level, its LUMO is a state of its box. The dipole is the whole cell's, and is positive where its positive end is on top. Bader's charges are from VASP's smooth valence density, in basins that critic2 found, and in tests lay up to 0.23 e from those of our DFT code (about 6% of Si's, and 10% of H's). ", "in_order": [{"state": "the surface before the step", "is": "a minimum", "lengths_Å": {"Ga112–Cl113": 2.15}, "bonded_neighbours_Å": {"Ga112": "O98 1.79, O105 2.03, Cl114 2.15, Cl113 2.15", "Cl113": "Ga112 2.15"}, "bader_charges_e": {"Ga112": 1.78, "Cl113": -0.58}, "gap_eV": {"r²SCAN+rVV10": 6.19, "HSE06-D3(BJ)": 7.23}, "band_edges_from_the_vacuum_eV": {"r²SCAN+rVV10": {"highest_filled": -8.41, "lowest_empty": -2.22}, "HSE06-D3(BJ)": {"highest_filled": -9.18, "lowest_empty": -1.95}}, "dipole_e_Å": -0.35}, {"state": "the arriving gas", "is": "a molecule of Si₂C₆H₁₈Te", "lengths_Å": {"Te115–Si117": 2.52}, "bonded_neighbours_Å": {"Te115": "Si130 2.52, Si117 2.52", "Si117": "C119 1.87, C118 1.87, C116 1.87, Te115 2.52"}, "bader_charges_e": {"Te115": -0.88, "Si117": 2.47}, "homo_lumo_gap_eV": {"r²SCAN+rVV10": 4.7, "HSE06-D3(BJ)": 4.9}}, {"state": "the adsorbed complex", "is": "a minimum off the path, the lowest that was found with the gas whole, which may lie at another site", "energy_eV": -1.22, "lengths_Å": {"Te115–Si117": 2.6, "Te115–Ga112": 2.66, "Te115–Cl113": 3.75}, "bonded_neighbours_Å": {"Ga112": "O98 1.80, Cl113 2.18, Cl114 2.22, Te115 2.66", "Cl113": "Ga112 2.18", "Te115": "Si130 2.59, Si117 2.60, Ga112 2.66", "Si117": "C118 1.84, C116 1.86, C119 1.86, Te115 2.60"}, "bader_charges_e": {"Ga112": 1.53, "Cl113": -0.6, "Te115": -0.71, "Si117": 2.53, "sum over the atoms from the gas": 0.45}, "gap_eV": {"r²SCAN+rVV10": 5.06, "HSE06-D3(BJ)": 5.75}, "dipole_e_Å": 0.8, "other_bonds_since_the_reactants": "O105–Ga112 parted"}, {"state": "the path's start", "is": "a minimum", "energy_eV": -1.02, "lengths_Å": {"Ga112–Te115": 2.65, "Si117–Cl113": 3.61, "Te115–Si117": 2.6, "Ga112–Cl113": 2.19}, "other_bonds_since_the_reactants": "O105–Ga112 parted"}, {"state": "the saddle", "is": "a saddle", "energy_eV": -0.11, "lengths_Å": {"Ga112–Te115": 2.54, "Si117–Cl113": 2.54, "Te115–Si117": 3.27, "Ga112–Cl113": 2.3}, "angles_deg": {"Si117–Te115–Ga112": 83, "Cl113–Ga112–Te115": 94, "Te115–Si117–Cl113": 74, "Ga112–Cl113–Si117": 107}, "bonded_neighbours_Å": {"Ga112": "O98 1.80, Cl114 2.22, Cl113 2.30, Te115 2.54", "Cl113": "Ga112 2.30, Si117 2.54", "Te115": "Ga112 2.54, Si130 2.57", "Si117": "C116 1.85, C118 1.86, C119 1.87, Cl113 2.54"}, "bader_charges_e": {"Ga112": 1.45, "Cl113": -0.63, "Te115": -0.63, "Si117": 2.54}, "gap_eV": {"r²SCAN+rVV10": 3.22, "HSE06-D3(BJ)": 3.83}, "dipole_e_Å": 0.66, "other_bonds_since_the_reactants": "O105–Ga112 parted"}, {"state": "the path's end", "is": "a minimum", "energy_eV": -0.98, "lengths_Å": {"Ga112–Te115": 2.48, "Si117–Cl113": 2.16, "Te115–Si117": 4.99, "Ga112–Cl113": 2.59}, "bonded_neighbours_Å": {"Ga112": "O98 1.79, Cl114 2.22, Cl113 2.59, Te115 2.48", "Cl113": "Si117 2.16, Ga112 2.59", "Te115": "Ga112 2.48, Si130 2.56", "Si117": "C118 1.85, C119 1.85, C116 1.85, Cl113 2.16"}, "bader_charges_e": {"Ga112": 1.35, "Cl113": -0.74, "Te115": -0.6, "Si117": 2.76}, "gap_eV": {"r²SCAN+rVV10": 3.53, "HSE06-D3(BJ)": 4.19}, "dipole_e_Å": 0.47, "other_bonds_since_the_reactants": "O105–Ga112 parted"}, {"state": "the surface after the step", "is": "a minimum", "lengths_Å": {"Ga112–Te115": 2.45}, "bonded_neighbours_Å": {"Ga112": "O98 1.77, Cl114 2.19, Te115 2.45", "Te115": "Ga112 2.45, Si130 2.58"}, "bader_charges_e": {"Ga112": 1.28, "Te115": -0.53}, "gap_eV": {"r²SCAN+rVV10": 3.64, "HSE06-D3(BJ)": 4.3}, "band_edges_from_the_vacuum_eV": {"r²SCAN+rVV10": {"highest_filled": -6.15, "lowest_empty": -2.51}, "HSE06-D3(BJ)": {"highest_filled": -6.53, "lowest_empty": -2.22}}, "dipole_e_Å": 0.27, "other_bonds_since_the_reactants": "O105–Ga112 parted"}, {"state": "the leaving gas", "is": "a molecule of SiC₃H₉Cl", "lengths_Å": {"Si117–Cl113": 2.08}, "bonded_neighbours_Å": {"Cl113": "Si117 2.08", "Si117": "C119 1.86, C118 1.86, C116 1.86, Cl113 2.08"}, "bader_charges_e": {"Cl113": -0.79, "Si117": 2.81}, "homo_lumo_gap_eV": {"r²SCAN+rVV10": 7.07, "HSE06-D3(BJ)": 7.35}}]}, "structures": {"about": "Positions in Å of the reacting groups and the atoms that hold them, with the vacuum along +z. The slab is periodic in its plane, so two bonded atoms may be printed a cell apart. The minima and saddles are r²SCAN+rVV10's."}, "run_times": ["search for the lowest product with the learned potential PET-MAD and D3(BJ), 2 runs (116 to 141 atoms): 344 to 759 s each on 16 vCPUs (AMD EPYC, Intel Xeon).", "first guesses at the step's saddles with the learned potential PET-MAD and D3(BJ), 2 runs (116 to 141 atoms): 373 to 626 s each on 16 vCPUs (AMD EPYC).", "relaxations with a learned potential, and not DFT, 3 runs (114 to 141 atoms): 27 to 38 s each on one shared H100.", "checks of the proposed structures with the learned potential PET-MAD and D3(BJ), 3 runs (116 to 141 atoms): 46 to 1,435 s each on 8 vCPUs (AMD EPYC, Intel Xeon).", "search for the step's paths with the learned potential PET-MAD and D3(BJ) (141 atoms): 6,948 s on 16 vCPUs (AMD EPYC).", "searches for saddles and their ends with a learned potential, and not DFT, 3 runs (141 atoms): 37 to 198 s each on one shared H100.", "single points of a molecule or a capped cluster in HSE06-D3(BJ), ωB97M-V, r²SCAN+rVV10, in a triple-zeta basis, in PySCF, 3 runs (11 to 27 atoms): 68 to 229 s each on 8 vCPUs (AMD EPYC, Intel Xeon).", "single points of a molecule or a capped cluster in HSE06-D3(BJ), ωB97M-V, r²SCAN+rVV10, in a triple-zeta basis, in PySCF, 4 runs (24 to 38 atoms): 175 to 481 s each on 16 vCPUs (AMD EPYC)."]}